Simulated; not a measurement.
{"material": "P2₁3 RhSi(100) on P6/mmm ZrB₂(10-11)", "family": "joints between two conductors", "design": {"substrate": "ZrB2", "film": "RhSi", "fit": 1}, "method": "One abrupt interface between two stoichiometric slabs in vacuum, at 0 K, with the film strained to the substrate. Indices are on the axes of each space group's standard setting. Each crystal was relaxed beforehand in r²SCAN+rVV10 in VASP. The learned potential PET-MAD ranked its faces and endings, and with D3 chose the arrangement, and but for magnetic metals and some other magnets set the film's thinning and inner displacements and each slab's far face, which DFT holds as they are. r²SCAN+rVV10 in our DFT code (PAW, 480 eV, dipole correction) relaxed up to 6 Å on each side of the interface, and the same atoms of each slab alone, for up to three pairs of endings. The values are those of the pair with the highest work of separation less the cost of its two cuts, which is the potential's less what the bare slabs gain in DFT.", "check_against_measurements": {"summary": "The works were compared with published values for 30 pairs. The 6 pairs of solid elements, whose values rest on estimated surface energies, were 0.27 J/m² off (root mean square), but the 24 of a metal on a carbide, nitride or boride, mostly measured as liquid drops and then raised by 28% (the median by which the solid metals' calculated surface energies exceed their liquids' measured surface tensions), were 1.3 J/m² too high on average, and their differences hardly beat predicting none (1.15 against 1.26 J/m²). The work functions of 41 faces, nearly all of elements, were 0.31 eV off, and 0.11 eV too low on average. Works between other compounds, and the distance, are unchecked. About a fifth of the library was added after this comparison: most of its magnets, ordered alloys and semimetals, every crystal of over 24 atoms, and those with Pr, Nd or a noble gas.", "properties": {"work of separation": {"bar": "missed, with an error in a change of 1.18 J/m², against a bar of 0.45 and 1.44 for predicting no change", "least_change_taken_as_resolved": "1.45 J/m²"}, "contact potential": {"bar": "missed, with an error in a change of 0.41 eV, against a bar of 0.30 and 0.82 for predicting no change", "least_change_taken_as_resolved": "0.45 eV"}}}, "warnings": ["Nothing tests how far the two crystals would react in time, or whether this interface could be grown. Other faces, endings or oxygen contents can give very different values."], "substrate": {"formula": "ZrB2", "space_group": "P6/mmm", "lattice_lengths_A": [3.165, 3.165, 3.547], "face": "(10-11)", "cells_in_the_ending": 1, "outer_planes_before_relaxing": "B, Zr at 0.4 Å, B at 0.7 Å, B at 2.2 Å", "on_the_relaxed_bare_face": "each element's outermost atom lies at a depth of 0.0 Å for B and 0.2 Å for Zr", "bare_work_function_eV": 4.16}, "film": {"formula": "RhSi", "space_group": "P2_13", "lattice_lengths_A": [4.678, 4.678, 4.678], "face": "(100)", "cells_in_the_ending": 1, "outer_planes_before_relaxing": "RhSi, RhSi at 0.9 Å, RhSi at 2.3 Å", "on_the_relaxed_bare_face": "each element's outermost atom lies at a depth of 0.0 Å for Rh and 0.0 Å for Si", "note": "The lattice lengths are the unstrained crystal's, and the bare levels the strained film's.", "bare_work_function_eV": 4.66}, "fit": "2 cells of RhSi(100) on 3 of ZrB₂(10-11), with [011] along [1-10-1], in 42.6 Å² and 94 atoms; the film is strained by +1.5% and −4.2% in the plane and +2.3% along its normal", "values": {"work_of_separation_J_per_m2": 3.16, "shortest_distance_across_A": 2.15, "contact_potential_eV": 0.5}, "standard_errors": {}, "definitions": {"work_of_separation_J_per_m2": "The energy to part the interface into two relaxed slabs, with the film still strained.", "shortest_distance_across_A": "The shortest distance between an atom of the substrate and one of the film.", "contact_potential_eV": "The film's work function less the substrate's, on the bare faces that join."}, "search": ["the learned potential PET-MAD, with D3's dispersion, relaxed 32 placings, and has a work of separation of 3.60 J/m² for this one", "ZrB₂ ends, before relaxing and in one cell of its face, in B, Zr at 0.4 Å, B at 0.7 Å, B at 2.2 Å", "RhSi ends, before relaxing and in one cell of its face, in RhSi, RhSi at 0.9 Å, RhSi at 2.3 Å", "RhSi is chiral, and the search may have laid it in either hand"], "other_endings": [], "bonding": "shortest distance across 2.15 Å (Si–B, the film's atom first); contacts within 1.17 times their covalent radii and 0.7 Å of both atoms' shortest: Si–B 4.7 per nm² at 2.15–2.25 Å, Rh–B 11.7 per nm² at 2.29–2.55 Å, Si–Zr 7.0 per nm² at 2.62–3.27 Å, Rh–Zr 9.4 per nm² at 2.72–3.21 Å", "structure": {"cell_A": [[-4.747, -4.483, 0.0], [4.747, -4.483, 0.0], [0.0, 0.0, 38.4]], "symbols": "B Zr B B Zr B B Zr B B Zr B B Zr B B Zr B B Zr B B Zr B B Zr B B Zr B B Zr B B Zr B B Zr B B Zr B B Zr B B Zr B B Zr B B Zr B Rh Si Si Rh Rh Si Si Rh Rh Si Si Rh Rh Si Si Rh Rh Si Si Rh Rh Si Si Rh Rh Si Si Rh Rh Si Si Rh Rh Si Si Rh Rh Si Si Rh", "substrate_atoms": 54, "positions_from_the_learned_potential_A": [[-1.58, -2.01, 7.5], [0.0, -3.91, 7.74], [0.0, -1.4, 7.97], [0.0, -0.26, 9.52], [-1.58, -2.22, 9.92], [-0.0, -4.18, 10.23], [0.0, -3.06, 11.7], [0.0, -0.53, 12.05], [-1.58, -2.51, 12.41], [3.16, -5.87, 13.85], [-0.0, -3.36, 14.21], [-0.0, -0.84, 14.57], [-1.58, -4.22, 16.03], [-1.58, -1.69, 16.37], [-0.01, -3.66, 16.74], [-0.02, -2.54, 18.15], [-1.59, -4.5, 18.6], [-1.55, -1.98, 18.89], [1.58, -2.01, 7.5], [3.17, -3.91, 7.74], [-1.58, -5.88, 7.97], [-1.58, -4.74, 9.52], [1.58, -2.22, 9.92], [3.16, -4.18, 10.23], [3.16, -3.06, 11.7], [-1.58, -5.02, 12.05], [1.58, -2.51, 12.41], [-3.16, -5.87, 13.85], [3.17, -3.35, 14.21], [-1.58, -5.32, 14.58], [1.58, -4.2, 16.01], [1.58, -1.69, 16.37], [3.16, -3.63, 16.73], [-1.59, -6.97, 18.23], [1.62, -4.48, 18.48], [1.51, -2.01, 18.84], [0.0, -6.5, 7.5], [-3.16, -3.91, 7.74], [1.58, -5.88, 7.97], [1.58, -4.74, 9.52], [-0.0, -6.7, 9.92], [-3.16, -4.18, 10.23], [-3.16, -3.06, 11.7], [1.58, -5.02, 12.05], [0.0, -6.99, 12.41], [-0.0, -5.87, 13.85], [-3.16, -3.36, 14.22], [1.58, -5.32, 14.57], [0.0, -8.69, 16.01], [0.01, -6.17, 16.37], [-3.15, -3.67, 16.75], [1.6, -7.02, 18.18], [4.7, -4.44, 18.46], [0.04, -6.46, 18.86], [3.12, -5.31, 30.9], [-0.78, -3.04, 30.9], [0.7, -0.86, 30.3], [-3.18, -3.08, 30.08], [3.98, -3.93, 28.62], [-1.68, -1.69, 28.65], [1.6, -3.92, 27.8], [0.7, -1.7, 27.71], [3.06, -5.32, 26.31], [-0.77, -3.09, 26.26], [0.68, -0.84, 25.42], [-3.15, -3.06, 25.34], [3.95, -3.96, 23.92], [-1.7, -1.69, 23.84], [1.64, -4.0, 23.09], [0.61, -1.7, 23.0], [3.33, -5.41, 20.96], [-0.74, -3.11, 21.45], [0.98, -0.95, 20.64], [1.49, -7.47, 20.45], [-1.63, -5.31, 30.9], [-0.78, -7.52, 30.9], [0.7, -5.34, 30.3], [1.56, -3.08, 30.08], [-0.77, -3.93, 28.62], [-1.68, -6.17, 28.65], [-3.14, -3.92, 27.8], [0.7, -6.18, 27.71], [-1.69, -5.32, 26.31], [-0.77, -7.57, 26.26], [0.69, -5.33, 25.44], [1.62, -3.06, 25.35], [-0.72, -3.97, 24.0], [-1.68, -6.18, 23.94], [-3.17, -3.94, 23.09], [0.74, -6.23, 22.94], [-1.73, -5.23, 21.71], [-0.73, -7.66, 21.48], [0.43, -5.29, 20.72], [1.66, -3.18, 20.9]], "relaxed_positions_A": [[-1.58, -2.01, 7.5], [0.0, -3.91, 7.74], [0.0, -1.4, 7.97], [0.0, -0.26, 9.52], [-1.58, -2.22, 9.92], [-0.0, -4.18, 10.23], [0.0, -3.06, 11.7], [0.0, -0.53, 12.05], [-1.58, -2.51, 12.41], [3.16, -5.87, 13.85], [-0.0, -3.35, 14.21], [-0.0, -0.83, 14.57], [-1.58, -4.2, 16.04], [-1.58, -1.67, 16.38], [-0.02, -3.64, 16.75], [-0.03, -2.52, 18.17], [-1.58, -4.48, 18.65], [-1.55, -1.96, 18.9], [1.58, -2.01, 7.5], [3.17, -3.91, 7.74], [-1.58, -5.88, 7.97], [-1.58, -4.74, 9.52], [1.58, -2.22, 9.92], [3.16, -4.18, 10.23], [3.16, -3.06, 11.7], [-1.58, -5.02, 12.05], [1.58, -2.51, 12.41], [-3.16, -5.87, 13.85], [3.16, -3.35, 14.21], [-1.58, -5.31, 14.58], [1.58, -4.19, 16.02], [1.58, -1.67, 16.39], [3.16, -3.61, 16.74], [-1.58, -6.94, 18.23], [1.61, -4.45, 18.5], [1.51, -1.99, 18.86], [0.0, -6.5, 7.5], [-3.16, -3.91, 7.74], [1.58, -5.88, 7.97], [1.58, -4.74, 9.52], [-0.0, -6.7, 9.92], [-3.16, -4.18, 10.23], [-3.16, -3.06, 11.7], [1.58, -5.02, 12.05], [0.0, -6.99, 12.41], [0.0, -5.87, 13.85], [-3.16, -3.36, 14.22], [1.58, -5.31, 14.57], [0.0, -8.67, 16.02], [0.01, -6.15, 16.38], [-3.15, -3.64, 16.76], [1.6, -6.98, 18.2], [4.71, -4.41, 18.48], [0.05, -6.43, 18.89], [3.1, -5.31, 30.97], [-0.8, -3.04, 30.97], [0.68, -0.86, 30.37], [-3.2, -3.07, 30.14], [3.97, -3.93, 28.69], [-1.69, -1.69, 28.71], [1.59, -3.92, 27.86], [0.68, -1.7, 27.78], [3.05, -5.32, 26.38], [-0.79, -3.09, 26.33], [0.68, -0.85, 25.48], [-3.16, -3.07, 25.42], [3.95, -3.97, 23.99], [-1.7, -1.69, 23.91], [1.63, -4.0, 23.13], [0.62, -1.7, 23.04], [3.35, -5.43, 20.95], [-0.73, -3.11, 21.49], [0.98, -0.96, 20.67], [1.5, -7.47, 20.49], [-1.64, -5.31, 30.97], [-0.8, -7.52, 30.97], [0.68, -5.34, 30.37], [1.55, -3.07, 30.14], [-0.78, -3.93, 28.69], [-1.69, -6.17, 28.71], [-3.16, -3.92, 27.86], [0.68, -6.18, 27.78], [-1.7, -5.32, 26.38], [-0.79, -7.57, 26.33], [0.69, -5.33, 25.49], [1.61, -3.07, 25.42], [-0.72, -3.96, 24.05], [-1.68, -6.18, 23.98], [-3.17, -3.93, 23.13], [0.72, -6.23, 23.0], [-1.72, -5.23, 21.77], [-0.73, -7.69, 21.54], [0.46, -5.29, 20.79], [1.69, -3.2, 20.91]], "largest_force_eV_per_A": 0.013}, "run_times": ["structure search with the learned potential PET-MAD and D3 (94 atoms): 164 s on 16 vCPUs (AMD EPYC).", "r²SCAN+rVV10 relaxation of a slab in our DFT code, 3 runs (40 to 94 atoms): 58 to 304 s each on 16 vCPUs (AMD EPYC, Intel Xeon).", "r²SCAN+rVV10 single point of a slab in our DFT code, 3 runs (40 to 94 atoms): 34 to 156 s each on 16 vCPUs (AMD EPYC, Intel Xeon)."]}